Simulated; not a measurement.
{"formula": "La3Co2In4", "space_group": "P-6", "property": "plasma frequency and Fermi velocity", "method": {"name": "r²SCAN", "program": "The DFT code and BoltzTraP2 26.3.1", "known_error": "In our tests on 28 metals, its plasma frequencies missed the measured ones by 13% in the median and were mostly too high, most of all in the magnets Fe and FeSn, at 1.7 and 2.6 times the measured."}, "notes": ["BoltzTraP2 interpolated the bands from 349 irreducible k-points. The sums over the Fermi surface are at 300 K, without spin–orbit coupling. The plasma frequency is Drude's, unscreened. All electrons are taken to have one mean free path λ, which isn't calculated. Correlations that make electrons heavier are left out.", "These are the figures of the magnetic order that is given, and can change much with that order.", "The remaining notes are on the crystal's structure and ground state.", "r²SCAN puts the magnetic metals Cr, Fe and Co too low in energy beside many of their compounds, so one that has been made can seem unstable, most of all where that element is among its competing phases.", "r²SCAN can give a metal moments that are too large, or that the real one lacks, and can choose the wrong order."], "caution": "The crystal's structure or ground state is in some doubt; see the notes after the results.", "values": {"plasma_frequency_eV": 1.86, "rms_fermi_velocity_1e5_m_per_s": 3.34, "resistivity_times_mean_free_path_1e-16_ohm_m2": 52.3, "lowest_plasma_frequency_eV": 1.0, "highest_plasma_frequency_eV": 2.89, "resistivity_times_mean_free_path_along_best_axis_1e-16_ohm_m2": 24.6, "resistivity_times_mean_free_path_along_worst_axis_1e-16_ohm_m2": 119}, "structure": {"cell": {"a": 8.066, "c": 3.951}, "sites": [["La", "3j", 0.0315, 0.427, 0], ["Co", "1a", 0, 0, 0], ["Co", "1d", "1/3", "2/3", 0.5], ["In", "1f", "2/3", "1/3", 0.5], ["In", "3k", 0.2428, 0.2444, 0.5]], "relaxed_in": "r²SCAN", "starting_structure": "a guess, made by putting other elements into another crystal's structure, and relaxing or resizing it with learned potentials"}, "ground_state": {"method": "r²SCAN", "program": "dft", "energy_above_hull_meV_per_atom": 144, "magnetic_order": "antiferromagnetic"}, "notes_on_the_results": {"notes": ["The plasma frequency is 1.00 eV in the ab plane and 2.89 along c, with a root mean square of 1.86. On their own k-mesh, these sums have 0.29 states per eV and atom at the Fermi level.", "The resistivity times λ is 119 × 10⁻¹⁶ Ω m² in the ab plane and 24.6 along c, with a harmonic mean of 52.3.", "The remaining notes are on the crystal's structure and ground state.", "In its magnetic order, a distortion shifts atoms by up to 0.02 Å, which is averaged out in the structure that is given."]}, "run_times": {"this_property": ["r²SCAN single point with band energies, 5 runs (18 atoms, 198 k-points, spin-polarised): from 2.8 min (bands at 55 k-points) to 13 min (bands at 320 k-points) on 16 vCPUs, summing to 31 min.", "BoltzTraP2, band interpolation and Boltzmann transport, 3 runs (18 atoms): from 3 s (20 bands, 55 irreducible k-points) to 5 s (24 bands, 349 irreducible k-points) on 4 vCPUs (Intel Xeon), summing to 11 s.", "Together these used 8.4 vCPU-hours."]}}